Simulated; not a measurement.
{"formula": "CaMg3GeN4", "space_group": "Cm", "property": "point defect", "of": {"defect": "Ge on Mg's site", "site": ["Mg", "2a", 0.3381, 0, 0.5367]}, "method": {"name": "r²SCAN supercell at one k-point, searched from several starting structures in PBEsol, relaxed in VASP, given its energies by single points in our DFT code, corrected for its size, and set against HSE06's band edges", "program": "VASP 6.6.1 for the supercells' structures, with our DFT code for their energies, our DFT code for the band edges and the permittivity, and pydefect 0.10.1 for the correction", "known_error": "This sort of defect wasn't checked systematically, but donors' levels deeper than 0.1 eV were 0.4 eV from measured ones on average, and anion vacancies' 0.6 eV; formation energies were 0.5 eV off for Schottky and Frenkel pairs, nearly all in halides, and a like calculation of neutral oxygen vacancies was 0.8 eV off. All those tests but the oxygen vacancies' had VASP's energies for the supercells, and not our DFT code's. The cells weren't relaxed again in our DFT code, which would usually change the energies only slightly."}, "notes": ["Only the nearest neighbours are listed, so longer bonds may be left out.", "The remaining notes are on the crystal's structure and ground state.", "The gap in r²SCAN is typically 20 to 30% too narrow, by our tests."], "caution": "Some of these results are doubtful; see the notes after them.", "values": {"host_band_gap_eV": 2.32, "stable_charges": null, "transition_levels": [{"charges": "+2/+1", "above_valence_band_eV": null, "below_conduction_band_eV": null}, {"charges": "+1/0", "above_valence_band_eV": null, "below_conduction_band_eV": null}], "formation_energy_with_fermi_level_at_valence_band_top_eV": {"+2": -1.74, "+1": null, "0": 2.27}, "formation_energy_with_fermi_level_in_mid_gap_eV": null, "growth_for_these_energies": {"chemical_potentials_from_elements_at_0_K_eV": {"Ge": -0.84, "Mg": -1.26}, "in_equilibrium_with": ["the phases into which the crystal would decompose, in its place", "solid Mg₃N₂ from the Materials Project", "solid Ca₄GeN₄ from the Materials Project", "solid MgGeN₂ from the Materials Project", "solid Ca₃GeN₃ from OQMD"]}, "unpaired_electrons": {"+2": 0, "+1": 1, "0": 0}}, "structure": {"cell": {"a": 11.378, "b": 3.296, "c": 8.249, "beta": 131.99}, "sites": [["Ca", "2a", 0, 0, 0], ["Mg", "2a", 0.1413, 0, 0.7886], ["Mg", "2a", 0.3381, 0, 0.5367], ["Mg", "2a", 0.7895, 0, 0.152], ["Ge", "2a", 0.5856, 0, 0.3785], ["N", "2a", 0.1395, 0, 0.5378], ["N", "2a", 0.3815, 0, 0.1127], ["N", "2a", 0.5566, 0, 0.8377], ["N", "2a", 0.7257, 0, 0.333]], "relaxed_in": "r²SCAN", "starting_structure": "a calculated one, made by putting other elements into a structure from the Materials Project or the Crystallography Open Database and relaxing it with the learned potential PET-OMat"}, "ground_state": {"method": "r²SCAN", "program": "our DFT code", "energy_above_hull_meV_per_atom": 47, "magnetic_order": "none"}, "notes_on_the_results": {"notes": ["Charges from +2 to 0 were calculated, in a supercell of 72 atoms whose images lie 10.6 Å apart. There, at one mean-value k-point, away from Γ, VASP relaxed 13 defect structures with PBEsol, and then, with r²SCAN, the best at each charge that the defect held. A relaxation stops, often at its first step in the second functional, once it is predicted to gain under 4 meV more in the first or 8 meV in the second, and that gain is counted. One that runs out of steps may have up to 50 meV left. The size correction (after Kumagai and Oba) uses a static permittivity of 10.5 to 15.8 by axis. Of three sites it is on the one that is lowest at a charge of +2, by 0.03 and 0.12 eV in PBEsol. Its other charges were started only there, and on another site its levels may differ.", "Aligned by the mean electrostatic potential, HSE06's valence-band top lies 0.59 eV below r²SCAN's, and its conduction-band bottom 0.12 eV above r²SCAN's, whose gap is 1.62 eV with the supercell's settings. Unless it is said below, a deep level stays put while those edges move, so its depth changes by that edge's shift.", "The formation energies and levels are from single points in our DFT code with r²SCAN, at the same k-point, on the structures that VASP relaxed: the perfect cell's and the defect's at charges of +2, +1 and 0, and also as the trapped electron distorts it. The elements' energies are our DFT code's too, as the chemical potentials are. The structures, the spins, the orbitals that decide which states count and the relaxation that follows a capture are VASP's. So are r²SCAN's own gap and band edges above.", "The charges' crossing (+2/0) lies 2.01 eV above the valence-band top.", "At a charge of +2, it has 4 N at 1.84 to 2.01 Å, where Mg had 4 N at 2.02 to 2.27 Å. At a charge of 0, it has 3 N at 1.95 Å, where Mg had 4 N at 2.02 to 2.27 Å (of which 1 N is now 3.42 Å away), and lies 0.8 Å off the site. At a charge of +1 the defect has the localised electron. 32% of its orbital is on one Ge, with 39% in all on three N nearby. The Ge's 4 bonds to N, of 1.83 to 1.99 Å, lengthen by between 0.02 and 0.60 Å. The Ge moves 0.23 Å relative to those neighbours.", "By these energies the crystal can't form from N₂ at 1000 K and 1 bar (−1.03 eV for N), so, of the growths that its competing phases allow, the one that needs the least of that gas is taken, whether or not it is the best. These energies put the crystal 23 meV per atom above its competing phases of other formulas, which is within the functional's error, so it is taken as level with them, which narrows the chemical potentials' range or fixes them.", "The following capture's numbers are only for information, and aren't settled, since the energy of one of its two charges isn't. At a charge of +1 the defect can capture a hole from the valence-band top, which frees 1.72 eV. The atoms then move, by 4.0 amu^½ Å in mass-weighted distance, and give 1.43 eV to phonons, so the emission peaks at 0.30 eV. Of that relaxation, 0.20 eV is the correction for the cell's size, mostly for the ions' polarisation beyond it. The motion and its forces are only those within the cell. By the forces that set off that motion, the phonons' mean energy is 39 meV, and so the Huang–Rhys factor is 36. That makes the band 0.56 eV wide at half its height in the cold, and 0.70 eV at 300 K. The two states' parabolas cross 0.02 eV up, which is the classical barrier to capture without light. Any error in HSE06's gap passes into these energies.", "No run was made at a negative charge, since the search stops where PBEsol shows no level of the defect's own for more electrons, so such a state isn't ruled out.", "At a charge of +1 the electron is loosely trapped. In our tests such ones came out up to 1.1 eV deeper than in HSE06, so that charge's energy and levels aren't settled. That charge may be the lowest in mid-gap, so the energy there isn't settled.", "These numbers aren't settled, and are only for information. The charges that came out stable are +2, +1 and 0. With the Fermi level at the valence-band top, the formation energy came out at −0.02 eV at a charge of +1. A localised carrier's energy is from an orbital of the distorted cell without it, and moves with its band edge from r²SCAN to HSE06. Counted from the valence-band top, the runs put the level (+2/+1) at 1.72 eV and the level (+1/0) at 2.29 eV. In mid-gap the formation energy came out at 0.58 eV.", "With the Fermi level less than 0.87 eV above the valence-band top its energy is below zero, so it would form until it had pushed the Fermi level back.", "The remaining notes are on the crystal's structure and ground state.", "The crystal lies 47 meV per atom above another structure of this formula, one built by analogy with a form of CaMg₃SiN₄, in space group I4_1/a."]}, "run_times": {"this_property": ["Our DFT code, r²SCAN single point (9 atoms, 81 k-points): 13 s on 4 vCPUs (Intel Xeon).", "Our DFT code, HSE06 single point with band energies (9 atoms, 81 k-points, bands at 2 k-points): 62 s on 16 vCPUs (Intel Xeon).", "Our DFT code, r²SCAN single point with band energies (9 atoms, 192 k-points, bands at 4 k-points): 18 s on 4 vCPUs (Intel Xeon).", "Our DFT code, r²SCAN DFPT Γ-point phonons, permittivity and Born charges with their ground state (9 atoms, 144 k-points, further k-points of its own for the field's response): 4.3 min on 4 vCPUs (Intel Xeon Platinum 8259CL).", "pydefect, finite-size charge corrections, 14 runs: 2 to 5 s each on 4 vCPUs, summing to 32 s.", "Our DFT code, r²SCAN single point, 5 runs (72 atoms, 1 k-point): from 16 s (charged cell) to 36 s (spin-polarised, charged cell) on 4 vCPUs (Intel Xeon), summing to 1.8 min.", "Our DFT code, r²SCAN single point with band energies (9 atoms, 192 k-points, bands at 18 k-points): 16 s on 4 vCPUs (Intel Xeon).", "Its runs, timed or not, include those on the perfect crystal, and any on an element, but not those behind its hull of competing phases."]}}